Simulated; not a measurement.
{"material": "amorphous SiO₂/largely crystalline HfO₂ with an oxide layer of 75% Y and 25% Ti", "family": "dipole layers between amorphous silica and largely crystalline hafnia", "design": {"dopant": "Ti", "codopant": "Y", "share": 75}, "added_cations_1e14_per_cm2": {"Ti": 1.81, "Y": 5.44}, "method": "Learned potentials made this structure. NEP89 quenched the two films, and PET-MAD relaxed them, and then, with every mass set to 25 u, melted the middle of the stack at 5000 K, held it at 3200 K for 4.5 ps, cooled it to 1400 K in 9 ps and then to 100 K, and relaxed it. r²SCAN at 500 eV (PAW, Γ point, dipole correction) then relaxed it for up to 12 steps, towards 0.12 eV/Å. Atoms tagged 0 stayed where the potentials put them, and those tagged 2 moved as one body. The undoped stacks' and crystalline oxides' values were calculated beforehand in the DFT code, with the same PAW files. A threshold shift is the vacuum step of a blank, which is the same stack with a layer of HfO₂, less this stack's.", "check_against_measurements": "This method missed its check: for six elements, differences between mean shifts were 0.32 V off, where 0.25 was allowed and predicting no change gives 0.44. That supports a large change's direction, and not its size. The other quantities are unchecked. Measured with Ti alone, in other stacks: about +0.25 V for 1 nm of its oxide (Maeng et al., Applied Physics Letters 96, 082905, 2010). Measured with Y alone, in other stacks: −0.14 V for 0.1 nm of its oxide, and −0.22 V for 0.7 nm (Zheng et al., IEEE Transactions on Electron Devices, 2022).", "limits": "There is no silicon channel, gate metal or fixed charge, and the layer was put at the interface by hand. The potentials have no explicit long-range electrostatics. PET-MAD's energies favour large dipoles more than r²SCAN's do, so it probably exaggerates differences between layers. The slab's free faces can set its gap. The melt's height is fixed by an assumed volume for each oxide, which the added thickness mostly repeats.", "note": "This is one small glass. Its step scatters from glass to glass by 0.6 to 1.2 V, depending on the layer, so only the mean of many is a prediction. A state's shares are as the DFT code divides it among the atoms, and another division would give other shares.", "zero_of_the_shifts": "The blank only adds HfO₂ to HfO₂, which should shift nothing, yet its vacuum step lies 0.26 ± 0.05 V from that of the stack with no layer, for an unknown cause. So the zero of these shifts is unsure by about that much, and those from the blank were mostly more negative than the measured ones. This layer's mean shift is negative from the blank and positive from the stack with no layer, so the calculation doesn't show which way it moves a threshold.", "threshold_shift_of_all_cells_V": {"mean": -0.217, "standard_error": 0.07, "cells": 128, "mean_from_the_stack_with_no_layer": 0.047}, "r2SCAN": {"vacuum_step_hafnia_less_silica_eV": 0.475, "slab_gap_eV": 3.497, "highest_filled_state_shares": {"Si": 0.0, "O": 0.95, "Hf": 0.05, "Y": 0.0, "Ti": 0.0}, "lowest_empty_state_shares": {"Si": 0.0, "O": 0.24, "Hf": 0.05, "Y": 0.04, "Ti": 0.67}, "threshold_shift_V": -2.019, "largest_force_left_eV_per_angstrom": 0.029, "dopants": {"Ti": {"effective_coordination_number": 4.15, "oxygen_bond_angstrom": 1.86, "share_of_its_oxygens_on_Si": 0.11, "share_of_its_oxygens_on_Hf": 0.67}, "Y": {"effective_coordination_number": 5.02, "oxygen_bond_angstrom": 2.271, "share_of_its_oxygens_on_Si": 0.19, "share_of_its_oxygens_on_Hf": 0.71}}, "Si_O_Si_bridges": 45, "oxygens_on_one_Si": 6, "O_O_bonds": 0}, "structure_from_the_learned_potentials": {"cell_angstrom": [10.5, 10.5, 29.0], "elements": "Si O Si Si Si O O O O Si O O Si O O O O O Si O O Si O O Si Si O Si O Si O O O O Si O O Si O Si O O O Si Si O Si Si Si O Si O O O Si O O O O O O O O Si O O O O O Si O O Hf O Hf O O O O O O Hf O O O Hf Hf O Hf O O Hf Hf Hf O O Hf O Hf O O Hf Hf Hf O Hf O O O Hf O O Hf Hf Hf O O O O O O Hf O O Hf O O O O O O O O O O Hf O O Hf Hf O O O O Y O O O O O O Ti Y Ti O O Y Y O Y Y O O O O", "tags": "000010011100010000011100110110011101101110000110110000111001101111001000221212122212212122222111211121122122221122122121122111222221111112111111111111111111111111111", "positions_angstrom": [[8.664, 9.329, 6.177], [10.185, 8.838, 6.116], [7.684, 6.596, 6.03], [7.259, 2.282, 8.456], [8.832, 8.468, 11.085], [2.057, 10.131, 6.098], [5.978, 1.662, 7.662], [2.544, 5.531, 10.964], [3.942, 7.516, 11.853], [2.709, 2.323, 9.093], [9.453, 3.037, 5.183], [3.985, 9.291, 7.573], [4.941, 5.082, 6.203], [10.478, 0.102, 9.472], [10.035, 4.465, 7.432], [1.264, 8.725, 8.162], [8.048, 9.364, 7.697], [1.68, 3.224, 8.229], [7.469, 8.053, 8.496], [3.818, 10.097, 12.332], [3.566, 7.309, 9.325], [2.874, 8.826, 12.059], [6.226, 5.941, 5.687], [8.746, 0.332, 5.566], [5.14, 4.368, 9.138], [3.813, 6.434, 10.664], [8.416, 2.32, 7.34], [9.358, 0.77, 10.45], [4.063, 3.193, 9.344], [5.539, 1.998, 6.116], [4.389, 0.881, 5.846], [1.043, 3.827, 12.11], [10.221, 8.148, 10.305], [8.093, 1.602, 9.748], [3.386, 0.126, 6.887], [2.109, 1.929, 10.551], [0.35, 4.98, 9.822], [2.026, 5.938, 6.05], [8.742, 10.066, 11.355], [5.337, 10.066, 11.67], [6.634, 3.622, 9.223], [6.88, 1.986, 5.193], [7.811, 8.13, 5.429], [4.512, 8.522, 8.874], [0.859, 4.606, 8.346], [10.135, 1.76, 11.472], [1.17, 2.232, 11.861], [1.22, 8.806, 6.54], [1.012, 5.194, 11.282], [5.071, 5.406, 10.393], [9.922, 4.499, 5.803], [8.8, 5.603, 5.408], [1.813, 5.718, 7.651], [5.887, 7.891, 8.356], [9.209, 6.044, 12.701], [5.995, 4.786, 13.05], [6.019, 1.022, 11.952], [4.932, 5.23, 7.807], [3.539, 5.602, 5.585], [2.03, 9.194, 10.686], [1.726, 1.863, 13.32], [0.9, 5.006, 5.287], [5.004, 9.538, 10.109], [0.798, 9.168, 9.638], [7.691, 8.028, 10.06], [8.572, 7.57, 12.402], [4.967, 3.49, 5.892], [1.839, 7.519, 5.797], [8.731, 5.979, 14.25], [8.409, 1.913, 5.769], [7.998, 6.759, 7.644], [3.024, 1.074, 8.131], [6.189, 5.246, 22.291], [7.301, 3.496, 22.001], [1.988, 1.912, 18.326], [10.022, 10.494, 21.803], [3.154, 6.391, 19.28], [7.632, 1.747, 23.815], [0.872, 0.312, 17.964], [4.823, 1.744, 23.767], [10.021, 3.489, 21.799], [3.525, 10.493, 23.39], [8.523, 0.263, 15.336], [2.053, 10.493, 21.998], [7.302, 10.498, 22.001], [10.379, 10.433, 19.62], [0.937, 1.743, 22.28], [4.118, 8.827, 18.498], [0.939, 8.743, 22.283], [2.381, 8.744, 23.812], [2.38, 1.746, 23.806], [8.777, 3.493, 23.388], [0.939, 5.242, 22.281], [7.063, 0.012, 19.502], [0.535, 7.161, 15.328], [2.511, 2.509, 16.405], [6.19, 8.748, 22.289], [8.559, 4.934, 11.763], [4.928, 3.315, 19.59], [5.796, 5.217, 19.922], [4.773, 10.496, 21.807], [1.816, 5.144, 18.78], [4.864, 7.304, 19.555], [8.776, 10.496, 23.39], [7.634, 5.244, 23.817], [9.649, 3.323, 19.699], [10.075, 1.744, 23.759], [4.823, 5.245, 23.765], [2.051, 6.993, 21.999], [6.187, 1.747, 22.29], [4.313, 3.256, 14.818], [0.497, 3.396, 18.204], [3.526, 6.992, 23.391], [3.523, 3.493, 23.39], [6.975, 5.29, 17.724], [10.02, 6.992, 21.799], [4.823, 8.743, 23.762], [0.621, 8.666, 20.152], [2.38, 5.243, 23.811], [0.233, 3.88, 15.245], [6.123, 1.748, 20.146], [8.779, 6.994, 23.391], [7.633, 8.75, 23.816], [0.849, 1.743, 20.176], [2.121, 3.439, 14.618], [2.955, 3.569, 19.321], [4.772, 6.994, 21.806], [10.075, 5.242, 23.756], [4.772, 3.494, 21.807], [2.052, 3.495, 21.994], [10.075, 8.739, 23.759], [5.596, 3.696, 17.727], [6.628, 8.566, 15.373], [3.622, 7.779, 15.622], [8.405, 4.235, 16.624], [9.856, 5.668, 16.093], [8.462, 4.877, 19.244], [7.301, 6.997, 22.006], [4.92, 8.814, 16.747], [4.64, 1.992, 16.505], [8.786, 9.299, 18.963], [6.255, 5.457, 15.594], [4.024, 1.558, 18.371], [0.523, 5.199, 20.222], [7.123, 3.363, 11.787], [2.493, 5.377, 14.32], [8.534, 6.852, 17.222], [6.278, 8.785, 20.216], [6.186, 9.059, 12.662], [0.278, 6.218, 12.279], [1.952, 8.375, 13.262], [2.182, 7.152, 14.664], [8.88, 2.444, 15.492], [6.072, 3.912, 14.667], [6.588, 10.115, 17.665], [5.883, 7.045, 17.821], [8.312, 9.075, 16.721], [6.539, 7.0, 13.867], [4.732, 0.142, 15.726], [6.575, 0.263, 14.301], [9.694, 7.007, 19.454], [0.479, 6.17, 17.736], [8.767, 1.455, 19.459], [7.662, 2.819, 13.724], [6.5, 2.223, 15.73]]}, "structure_after_r2SCAN": {"cell_angstrom": [10.5, 10.5, 29.0], "elements": "Si O Si Si Si O O O O Si O O Si O O O O O Si O O Si O O Si Si O Si O Si O O O O Si O O Si O Si O O O Si Si O Si Si Si O Si O O O Si O O O O O O O O Si O O O O O Si O O Hf O Hf O O O O O O Hf O O O Hf Hf O Hf O O Hf Hf Hf O O Hf O Hf O O Hf Hf Hf O Hf O O O Hf O O Hf Hf Hf O O O O O O Hf O O Hf O O O O O O O O O O Hf O O Hf Hf O O O O Y O O O O O O Ti Y Ti O O Y Y O Y Y O O O O", "tags": "000010011100010000011100110110011101101110000110110000111001101111001000221212122212212122222111211121122122221122122121122111222221111112111111111111111111111111111", "positions_angstrom": [[8.664, 9.329, 6.177], [10.185, 8.838, 6.116], [7.684, 6.596, 6.03], [7.259, 2.282, 8.456], [8.841, 8.465, 11.095], [2.057, 10.131, 6.098], [5.978, 1.662, 7.662], [2.45, 5.574, 10.93], [3.879, 7.485, 11.86], [2.71, 2.319, 9.085], [9.453, 3.037, 5.183], [3.985, 9.291, 7.573], [4.941, 5.082, 6.203], [10.441, 0.071, 9.427], [10.035, 4.465, 7.432], [1.264, 8.725, 8.162], [8.048, 9.364, 7.697], [1.68, 3.224, 8.229], [7.469, 8.053, 8.496], [3.785, 10.034, 12.355], [3.547, 7.319, 9.307], [2.799, 8.797, 12.064], [6.226, 5.941, 5.687], [8.746, 0.332, 5.566], [5.131, 4.373, 9.145], [3.749, 6.435, 10.646], [8.416, 2.32, 7.34], [9.324, 0.744, 10.403], [4.06, 3.189, 9.342], [5.539, 1.998, 6.116], [4.389, 0.881, 5.846], [1.139, 3.742, 12.098], [10.235, 8.13, 10.318], [8.032, 1.542, 9.72], [3.386, 0.126, 6.887], [2.101, 1.863, 10.51], [0.314, 4.905, 9.827], [2.026, 5.938, 6.05], [8.758, 10.064, 11.357], [5.284, 10.018, 11.624], [6.625, 3.625, 9.196], [6.88, 1.986, 5.193], [7.811, 8.13, 5.429], [4.512, 8.522, 8.874], [0.859, 4.606, 8.346], [10.081, 1.823, 11.332], [1.129, 2.143, 11.792], [1.22, 8.806, 6.54], [0.962, 5.126, 11.296], [5.009, 5.42, 10.379], [9.922, 4.499, 5.803], [8.8, 5.603, 5.408], [1.813, 5.718, 7.651], [5.887, 7.891, 8.356], [9.02, 5.967, 12.6], [5.772, 4.536, 12.921], [5.949, 0.97, 11.903], [4.932, 5.23, 7.807], [3.539, 5.602, 5.585], [2.036, 9.223, 10.653], [1.556, 1.658, 13.242], [0.9, 5.006, 5.287], [4.945, 9.563, 10.064], [0.788, 9.16, 9.637], [7.708, 8.052, 10.047], [8.563, 7.551, 12.375], [4.967, 3.49, 5.892], [1.839, 7.519, 5.797], [8.408, 5.833, 14.099], [8.409, 1.913, 5.769], [7.998, 6.759, 7.644], [3.024, 1.074, 8.131], [5.798, 4.888, 22.061], [6.91, 3.139, 21.77], [1.625, 1.57, 18.116], [9.631, 10.136, 21.573], [2.787, 6.007, 19.005], [7.24, 1.39, 23.584], [0.495, -0.016, 17.718], [4.432, 1.386, 23.536], [9.63, 3.132, 21.568], [3.134, 10.136, 23.159], [8.224, 0.001, 15.262], [1.662, 10.135, 21.767], [6.912, 10.141, 21.771], [10.029, 10.087, 19.398], [0.546, 1.386, 22.05], [3.718, 8.534, 18.361], [0.548, 8.386, 22.052], [1.99, 8.387, 23.582], [1.989, 1.388, 23.576], [8.386, 3.136, 23.157], [0.548, 4.885, 22.051], [6.707, -0.328, 19.331], [0.108, 7.033, 15.198], [2.195, 2.341, 16.252], [5.799, 8.39, 22.059], [8.36, 4.927, 11.598], [4.54, 2.971, 19.382], [5.434, 4.874, 19.681], [4.382, 10.139, 21.576], [1.449, 4.768, 18.515], [4.45, 6.981, 19.362], [8.385, 10.138, 23.159], [7.242, 4.887, 23.586], [9.285, 2.981, 19.488], [9.684, 1.387, 23.529], [4.432, 4.887, 23.535], [1.66, 6.636, 21.768], [5.796, 1.389, 22.06], [4.03, 3.099, 14.66], [0.092, 3.018, 17.949], [3.134, 6.635, 23.16], [3.132, 3.136, 23.159], [6.602, 5.016, 17.6], [9.629, 6.635, 21.569], [4.432, 8.386, 23.532], [0.261, 8.322, 19.92], [1.989, 4.886, 23.581], [-0.064, 3.69, 15.086], [5.744, 1.407, 19.914], [8.388, 6.636, 23.16], [7.242, 8.392, 23.586], [0.492, 1.4, 19.94], [1.864, 3.307, 14.495], [2.566, 3.21, 19.138], [4.381, 6.636, 21.576], [9.684, 4.884, 23.526], [4.381, 3.136, 21.577], [1.661, 3.138, 21.764], [9.684, 8.381, 23.528], [5.239, 3.381, 17.51], [6.284, 8.297, 15.232], [3.198, 7.623, 15.529], [8.021, 3.98, 16.435], [9.494, 5.423, 15.916], [8.103, 4.541, 19.059], [6.91, 6.64, 21.776], [4.575, 8.572, 16.64], [4.302, 1.775, 16.309], [8.428, 8.963, 18.782], [5.94, 5.262, 15.432], [3.664, 1.241, 18.145], [0.176, 4.827, 19.976], [7.056, 3.196, 11.775], [2.174, 5.274, 14.293], [8.156, 6.546, 17.095], [5.914, 8.43, 19.994], [6.127, 8.947, 12.521], [0.132, 6.044, 12.311], [1.762, 8.303, 13.145], [1.783, 7.036, 14.565], [8.656, 2.173, 15.46], [5.851, 3.689, 14.557], [6.25, 9.796, 17.484], [5.484, 6.756, 17.638], [8.014, 8.758, 16.572], [6.256, 6.757, 13.73], [4.4, -0.102, 15.599], [6.284, -0.029, 14.298], [9.345, 6.661, 19.268], [0.118, 5.851, 17.528], [8.408, 1.12, 19.242], [7.601, 2.789, 13.699], [6.179, 1.94, 15.484]]}, "run_times": ["melt and quench of 2 cells with the learned potential PET-MAD, 64 runs (165 atoms): 2,120 to 9,281 s each on 4 vCPUs (AMD EPYC, Intel Xeon).", "r²SCAN relaxation, 128 runs (165 atoms): 113 to 1,138 s each on 16 vCPUs (AMD EPYC, Intel Xeon).", "HSE06 single point, 4 runs (165 atoms): 720 to 931 s each on 16 vCPUs (Intel Xeon)."]}